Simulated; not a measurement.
{"formula": "Pd6Bi2P", "space_group": "Fm-3m", "property": "electric field gradients and quadrupole couplings", "method": {"name": "r²SCAN", "program": "dft", "known_error": "In our tests on 74 crystals, 83 quadrupole couplings of various elements lay typically 10% from the measured ones, and within 25% four times in five, though small ones can be far off."}, "notes": ["The gradients are for atoms at rest. Vzz is the tensor's principal value of largest size. The gradients are calculated with harder PAW data than usual, which can change the gradients at elements other than Bi by about a tenth.", "Spin–orbit coupling is left out, which can move the gradients at and beside Bi. In our tests it moved some heavy elements' by next to nothing, and Bi's in Bi₂Se₃ by over half."], "values": {"sites": {"Pd": {"Vzz_1e21_V_per_m2": null}, "Bi": {"Vzz_1e21_V_per_m2": 0.0}, "P": {"Vzz_1e21_V_per_m2": 0.0}}}, "structure": {"cell": {"a": 8.617}, "sites": [["Pd", "24e", 0.2645, 0, 0], ["Bi", "8c", 0.25, 0.25, 0.25], ["P", "4a", 0, 0, 0]], "relaxed_in": "r²SCAN", "starting_structure": "a calculated one from the Alexandria database"}, "ground_state": {"method": "r²SCAN", "program": "dft", "energy_above_hull_meV_per_atom": 64, "magnetic_order": "none"}, "notes_on_the_results": {"notes": ["In 10²¹ V/m², Vzz comes out as −1.04 (asymmetry 0.00) at Pd. That isn't given as a value, since it's what is left of large parts that cancel, on which our codes have disagreed."]}, "run_times": {"this_property": ["r²SCAN single point with electric field gradients, 2 runs (9 atoms, 800 eV cutoff): 33 s (11×11×11 k-mesh) and 53 s (14×14×14 k-mesh) on 4 vCPUs (Intel Xeon)."]}}